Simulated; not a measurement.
{"formula": "YRuGe", "space_group": "I4/mmm", "property": "electric field gradients and quadrupole couplings", "method": {"name": "r²SCAN", "program": "dft", "known_error": "In our tests on 74 crystals, 83 quadrupole couplings of various elements lay typically 10% from the measured ones, and within 25% four times in five, though small ones can be far off."}, "notes": ["The gradients are for atoms at rest. Vzz is the tensor's principal value of largest size. A coupling is the size of eQVzz/h, for the isotope's tabulated quadrupole moment Q (Stone, IAEA, INDC(NDS)-0833, 2021)."], "caution": "Some of these results are doubtful; see the notes after them.", "values": {"sites": {"Y": {"Vzz_1e21_V_per_m2": -4.28, "asymmetry": 0.0}, "Ru": {"Vzz_1e21_V_per_m2": 4.48, "asymmetry": 0.02, "isotope": "101Ru", "quadrupole_coupling_size_MHz": 49.9, "highest_NQR_line_MHz": 15.0}, "Ge": {"Vzz_1e21_V_per_m2": 1.5, "asymmetry": 0.0, "Vzz_axis": "along c", "isotope": "73Ge", "quadrupole_coupling_size_MHz": 7.1, "highest_NQR_line_MHz": 1.18}}}, "structure": {"cell": {"a": 4.204, "c": 13.449}, "sites": [["Y", "4e", 0, 0, 0.147], ["Ru", "4c", 0, 0.5, 0], ["Ge", "4e", 0, 0, 0.388]], "relaxed_in": "r²SCAN", "starting_structure": "a calculated one from the Open Quantum Materials Database"}, "ground_state": {"method": "r²SCAN", "program": "dft", "energy_above_hull_meV_per_atom": 0, "magnetic_order": "none"}, "notes_on_the_results": {"notes": ["By Löwdin's projections, Ge's p orbital along the axis of Vzz holds 1.06 electrons, and the two across it 1.04 each on average. These counts move charge from anions to cations, so they compare only between sites with like neighbours, and to about 0.03 electron. In our tests an imbalance of under 0.2 electron followed the gradient poorly.", "At Y and Ru, a coarser mesh of k-points may change the gradient by up to a quarter, or by 0.04 × 10²¹ V/m² where it is small."]}, "run_times": {"this_property": ["r²SCAN single point with electric field gradients (6 atoms, 3,200 k-points): 11 s on 16 vCPUs (AMD EPYC).", "r²SCAN single point with electric field gradients (6 atoms, 1,728 k-points): 26 s on 4 vCPUs (AMD EPYC).", "r²SCAN single point (6 atoms, 800 k-points): 22 s on 4 vCPUs (AMD EPYC).", "Together these used 6.1 vCPU-minutes."]}}